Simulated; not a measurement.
{"formula": "SrMg3", "space_group": "Fm-3m", "property": "relaxed structure and formation energy", "method": {"name": "r²SCAN", "program": "dft", "known_error": "On alloys and other crystals with few anions or none in our tests, it missed measured formation enthalpies by 0.05 eV per atom and volumes by 1.5% on average. Its competing phases and elements may have used any of our builds. Put on one zero, their energies agreed within 0.13 meV per atom in nine of ten, but about one magnetic run in fifty ended in another state."}, "notes": ["A learned potential took the relaxation's first steps, and DFT finished it. No distortion of lower symmetry was looked for, except any that an order of spins or orbitals brings, so the crystal may be unstable against one.", "The hull is built from a list of measured and predicted phases of these elements, in the same method. Most of those were relaxed by a learned potential and then loosely by DFT, which in a few left the potential's cell as it was.", "The states at the Fermi level are averaged over about 0.1 eV.", "A label such as Mg1 counts that element's sites, in the structure's order.", "The formation energy is relative to fcc Sr (ferromagnetic in r²SCAN, unlike the real metal; the moments lower that metal by about 8 meV per Sr atom) and hcp Mg.", "The relaxed crystal is itself among the listed phases, one from the Materials Project."], "caution": "Some of these results are doubtful; see the notes after them.", "structure": {"cell": {"a": 7.682}, "sites": [["Sr", "4a", 0, 0, 0], ["Mg", "4b", 0.5, 0.5, 0.5], ["Mg", "8c", 0.25, 0.25, 0.25]], "relaxed_in": "r²SCAN", "before_relaxation": {"source": "a calculated one from the Alexandria database", "space_group": "Fm-3m", "cell": {"a": 7.694}, "sites": [["Sr", "4a", 0, 0, 0], ["Mg", "4b", 0.5, 0.5, 0.5], ["Mg", "8c", 0.25, 0.25, 0.25]]}}, "values": {"formation_energy_eV_per_atom": -0.015, "energy_above_hull_meV_per_atom": 77, "cohesive_energy_eV_per_atom": 1.75, "band_gap_eV": 0.0, "states_at_fermi_level_per_eV_per_atom": 0.54, "unenhanced_sommerfeld_coefficient_mJ_per_K2_per_mol_of_atoms": 1.28, "density_g_per_cm3": 2.35, "volume_Å3_per_atom": 28.33, "magnetic_order": "none", "dimensions_of_bonding": 3, "is_polar": false, "nearest_neighbours_Å": {"Mg–Mg": 3.33, "Sr–Mg": 3.33}, "neighbours": {"Sr": "14 Mg (8 at 3.33 and 6 at 3.84 Å)", "Mg1": "8 Mg at 3.33 Å and 6 Sr at 3.84 Å", "Mg2": "4 Mg at 3.33 Å and 4 Sr at 3.33 Å"}, "lowest_mixture_of_other_formulas": [{"formula": "Sr6Mg23", "space_group": "Fm-3m", "share_of_atoms": 0.659, "formation_energy_eV_per_atom": -0.082, "structure_is_from": "the Materials Project"}, {"formula": "SrMg2", "space_group": "P6_3/mmc", "share_of_atoms": 0.341, "formation_energy_eV_per_atom": -0.111, "structure_is_from": "the Materials Project"}], "energy_above_that_mixture_meV_per_atom": 77}, "notes_on_the_results": {"notes": ["Another structure of this formula, one from Alexandria in space group R-3m, lies 65 meV per atom below the crystal. That structure has a formation energy of −0.080 eV per atom and 29.8 Å³ per atom, and is listed with 12 atoms in its primitive cell. On its own mesh of k-points, that structure's gap is zero in r²SCAN.", "No moments survive from a start with parallel spins."]}, "run_times": {"relaxation_and_ground_state": ["The learned potential PET-MAD, first guess at the structure, which DFT may not use (4 atoms): 10 s on 4 vCPUs (Intel Xeon).", "r²SCAN single point, 3 runs (4 atoms): from 4 s (5×5×5 k-mesh, spin-polarised) to 5 s (7×7×7 k-mesh, light settings) on 4 vCPUs (Intel Xeon), summing to 14 s.", "r²SCAN relaxation, 2 runs (4 atoms, 4 steps): 7 s (7×7×7 k-mesh) and 11 s (12×12×12 k-mesh) on 4 vCPUs (Intel Xeon).", "r²SCAN single point with band energies (4 atoms, 7×7×7 k-mesh, bands at 72 k-points): 5 s on 4 vCPUs (Intel Xeon).", "Together these used 3.1 vCPU-minutes."]}}